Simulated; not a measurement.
{"formula": "LaRhAuAl2", "space_group": "P4/nmm", "property": "relaxed structure and formation energy", "method": {"name": "r²SCAN", "program": "our DFT code", "known_error": "On alloys and other crystals with few anions or none in our tests, it missed measured formation enthalpies by 0.05 eV per atom and volumes by 1.5% on average. Its competing phases and elements may have used any of our builds. Put on one zero, their energies agreed within 0.13 meV per atom in nine of ten, but about one magnetic run in fifty ended in another state."}, "notes": ["A learned potential took the relaxation's first steps, and DFT finished it. No distortion of lower symmetry was looked for, except any that an order of spins or orbitals brings, so the crystal may be unstable against one.", "The values with spin–orbit coupling rest on a further run, with no atom moved. All the others leave it out. In our tests on six compounds, our DFT code and VASP differed by 0.01 eV per atom on average in the coupling's effect on the formation energy.", "The hull is built from a list of measured and predicted phases of these elements, in the same method. Most of those were relaxed by a learned potential and then loosely by DFT, which in a few left the potential's cell as it was.", "In our tests the cohesive energies of 22 transition metals missed by 0.4 eV per atom on average, and a compound carries its elements' errors in proportion.", "The states at the Fermi level are averaged over about 0.1 eV.", "A label such as Al1 counts that element's sites, in the structure's order.", "The formation energy is relative to double hcp La, fcc Rh, fcc Au and fcc Al.", "Our list of phases has no other structure of this formula, so none was compared."], "values": {"formation_energy_eV_per_atom": -0.919, "energy_above_hull_meV_per_atom": 38, "cohesive_energy_eV_per_atom": 4.91, "band_gap_eV": 0.0, "states_at_fermi_level_per_eV_per_atom": 0.5, "unenhanced_sommerfeld_coefficient_mJ_per_K2_per_mol_of_atoms": 1.19, "density_g_per_cm3": 8.28, "volume_Å3_per_atom": 19.75, "magnetic_order": "none", "formation_energy_with_spin_orbit_eV_per_atom": -0.94, "band_gap_with_spin_orbit_eV": 0.0, "states_at_fermi_level_with_spin_orbit_per_eV_per_atom": 0.49, "dimensions_of_bonding": 3, "is_polar": false, "nearest_neighbours_Å": {"Rh–Al": 2.47, "Au–Al": 2.6, "La–Rh": 3.29}, "neighbours": {"La": "4 Rh at 3.29 Å, 4 Au at 3.35 Å and 8 Al (4 at 3.37 and 4 at 3.47 Å)", "Rh": "4 Al at 2.47 Å, 4 Rh at 3.10 Å and 4 La at 3.29 Å", "Au": "5 Al (1 at 2.60 and 4 at 2.61 Å) and 4 La at 3.35 Å", "Al1": "4 Au at 2.61 Å, 4 Al at 3.10 Å and 4 La at 3.47 Å [distorted cuboctahedron]", "Al2": "4 Rh at 2.47 Å, 1 Au at 2.60 Å and 4 La at 3.37 Å"}, "lowest_mixture_of_other_formulas": [{"formula": "LaAuAl", "space_group": "Imm2", "share_of_atoms": 0.6, "formation_energy_eV_per_atom": -0.818, "structure_is_from": "OQMD"}, {"formula": "RhAl", "space_group": "Pm-3m", "share_of_atoms": 0.4, "formation_energy_eV_per_atom": -1.167, "structure_is_from": "the Materials Project"}], "energy_above_that_mixture_meV_per_atom": 38}, "structure": {"origin_choice": 2, "cell": {"a": 4.38, "c": 10.297}, "sites": [["La", "2c", 0.25, 0.25, 0.239], ["Rh", "2a", 0.75, 0.25, 0], ["Au", "2c", 0.25, 0.25, 0.6374], ["Al", "2b", 0.75, 0.25, 0.5], ["Al", "2c", 0.25, 0.25, 0.8895]], "relaxed_in": "r²SCAN", "before_relaxation": {"source": "a calculated one from the Open Quantum Materials Database", "space_group": "P4/nmm", "origin_choice": 2, "cell": {"a": 4.402, "c": 10.34}, "sites": [["La", "2c", 0.25, 0.25, 0.238], ["Rh", "2a", 0.75, 0.25, 0], ["Au", "2c", 0.25, 0.25, 0.6376], ["Al", "2b", 0.75, 0.25, 0.5], ["Al", "2c", 0.25, 0.25, 0.8883]]}}, "notes_on_the_results": {"notes": ["No lower state came from starting with parallel or opposed spins."]}, "run_times": {"relaxation_and_ground_state": ["The learned potential PET-MAD, first guess at the structure, which DFT may not use (10 atoms): 13 s on 4 vCPUs (AMD EPYC).", "Our DFT code, r²SCAN single point, 8 runs (10 atoms): from 7 s (192 k-points, light settings) to 21 s (192 k-points, spin-polarised, light settings) on 4 vCPUs (AMD EPYC), summing to 1.8 min.", "Our DFT code, r²SCAN single point, 4 runs (20 atoms, spin-polarised, light settings): from 10 s (98 k-points) to 19 s (96 k-points) on 16 vCPUs (AMD EPYC), summing to 55 s.", "Our DFT code, r²SCAN relaxation (10 atoms, 196 k-points, 6 steps): 26 s on 4 vCPUs (Intel Xeon).", "Our DFT code, r²SCAN relaxation (10 atoms, 432 k-points, 4 steps): 10 s on 16 vCPUs (AMD EPYC).", "Our DFT code, r²SCAN single point with band energies (10 atoms, 256 k-points, bands at 115 k-points): 7 s on 16 vCPUs (AMD EPYC).", "Our DFT code, r²SCAN single point with density of states (10 atoms, 147 k-points, 1,176-point k-mesh for the density of states): 9 s on 16 vCPUs (AMD EPYC).", "Our DFT code, r²SCAN+SOC single point with density of states (10 atoms, 147 k-points, 1,176-point k-mesh for the density of states): 23 s on 16 vCPUs (AMD EPYC).", "Together these used 37 vCPU-minutes."]}}